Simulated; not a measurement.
{"formula": "CaLaGa", "space_group": "P6_3/mmc", "property": "Bader charges", "method": {"name": "r²SCAN, with Bader's analysis of the density", "program": "our DFT code", "known_error": "In our tests on over 100 crystals, our DFT code's and VASP's mean charges of an element differed by 0.01 e in the median, and by about 0.3 e at most, in perchlorates, where our DFT code's match a calculation with all the electrons."}, "notes": ["A Bader charge is not an oxidation state: in a salt it's usually smaller, and in an alloy it also counts how the atoms share the space.", "Our own script averages the atoms' charges, and gives any maximum of the density on a bond between two like atoms of a non-metal or metalloid to those atoms.", "Electrons between the atoms, as in an electride, count as an atom's unless the density has a maximum there."], "caution": "The crystal's structure or ground state is in some doubt; see the notes after the results.", "values": {"mean_charges_e": {"Ca": 1.18, "La": 1.03, "Ga": -2.21}, "mean_basin_volumes_Å3": {"Ca": 16.8, "La": 28.1, "Ga": 41.6}}, "structure": {"cell": {"a": 5.364, "c": 6.94}, "sites": [["Ca", "2a", 0, 0, 0], ["La", "2c", "1/3", "2/3", 0.25], ["Ga", "2d", "1/3", "2/3", 0.75]], "relaxed_in": "r²SCAN", "starting_structure": "a calculated one from the Alexandria database"}, "ground_state": {"method": "r²SCAN", "program": "our DFT code", "energy_above_hull_meV_per_atom": 0, "magnetic_order": "none"}, "notes_on_the_results": {"notes": ["The remaining notes are on the crystal's structure and ground state.", "The ground state's bands, in r²SCAN, touch or overlap only slightly, and that functional can close a real gap."]}, "run_times": {"this_property": ["Our DFT code, r²SCAN single point with Bader charges (6 atoms, 567 k-points): 12 s on 4 vCPUs (AMD EPYC)."]}}